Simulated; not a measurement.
{"formula": "Y2AuGe", "space_group": "Amm2", "property": "plasma frequency and Fermi velocity", "method": {"name": "r²SCAN", "program": "The DFT code and BoltzTraP2 26.3.1", "known_error": "In our tests on 28 metals, its plasma frequencies missed the measured ones by 13% in the median and were mostly too high, most of all in the magnets Fe and FeSn, at 1.7 and 2.6 times the measured."}, "notes": ["BoltzTraP2 interpolated the bands from 342 irreducible k-points. The sums over the Fermi surface are at 300 K, without spin–orbit coupling. The plasma frequency is Drude's, unscreened. All electrons are taken to have one mean free path λ, which isn't calculated. Correlations that make electrons heavier are left out."], "values": {"plasma_frequency_eV": 2.76, "rms_fermi_velocity_1e5_m_per_s": 4.77, "resistivity_times_mean_free_path_1e-16_ohm_m2": 32.4, "lowest_plasma_frequency_eV": 1.88, "highest_plasma_frequency_eV": 3.95, "resistivity_times_mean_free_path_along_best_axis_1e-16_ohm_m2": 17.5, "resistivity_times_mean_free_path_along_worst_axis_1e-16_ohm_m2": 59.2}, "structure": {"cell": {"a": 4.272, "b": 4.09, "c": 10.872}, "sites": [["Y", "2a", 0, 0, 0], ["Y", "2b", 0.5, 0, 0.2758], ["Au", "2a", 0, 0, 0.7233], ["Ge", "2b", 0.5, 0, 0.5541]], "relaxed_in": "r²SCAN", "starting_structure": "a calculated one from the Open Quantum Materials Database"}, "ground_state": {"method": "r²SCAN", "program": "dft", "energy_above_hull_meV_per_atom": 0, "magnetic_order": "none"}, "notes_on_the_results": {"notes": ["The plasma frequency is 3.95 eV along b, 1.92 along c and 1.88 along a, with a root mean square of 2.76. On their own k-mesh, these sums have 0.30 states per eV and atom at the Fermi level.", "The resistivity times λ is 17.5 × 10⁻¹⁶ Ω m² along b, 53.9 along c and 59.2 along a, with a harmonic mean of 32.4."]}, "run_times": {"this_property": ["r²SCAN single point with band energies, 3 runs (4 atoms, 480 k-points): from 15 s (bands at 150 k-points) to 23 s (bands at 342 k-points) on 4 vCPUs, summing to 60 s.", "BoltzTraP2, band interpolation and Boltzmann transport, 2 runs (4 atoms, 5 bands): 3 s (150 irreducible k-points) and 4 s (342 irreducible k-points) on 4 vCPUs (AMD EPYC).", "Together these used 4.5 vCPU-minutes."]}}